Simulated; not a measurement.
{"formula": "Sr8MgMn6O20", "space_group": "P1", "property": "magnetic ground state among collinear orders", "method": {"name": "r²SCAN+U (U = 1.7 eV on Mn)", "program": "dft", "known_error": "On oxides and halides with a U in our tests, it told rightly whether a magnet has a net moment or is an antiferromagnet in 158 of 184, missed measured ordered moments by 0.3 μB on average, and gave an order to 10 of 11 that really have none. Its competing phases and elements may have used any of our builds. Put on one zero, their energies agreed within 0.13 meV per atom in nine of ten, but about one magnetic run in fifty ended in another state."}, "notes": ["The moments are spins alone, and a site's is that within a sphere whose radius is about 0.4 of its atom's shortest bond.", "A label such as Mn1 counts that element's sites, in the structure's order.", "In our tests on oxides, the gap in r²SCAN with a U missed measured ones by 0.5 eV on average, and was about as often too wide as too narrow."], "caution": "Some of these results are doubtful; see the notes after them.", "values": {"magnetic_order": "antiferromagnetic", "kind_of_order_is_decided_in_this_method": true, "net_moment_μB_per_formula_unit": 0.0, "site_moments_μB": {"Mn1": [2.6, -2.6], "Mn2": [2.52, -2.52], "Mn3": [3.28, -3.28], "Mn4": [3.21, -3.21], "Mn5": [2.43, -2.43], "Mn6": [2.53, -2.53], "O1": [0.03, -0.03], "O8": [0.03, -0.03], "O9": [0.04, -0.04], "O13": [0.08, -0.08], "O15": [0.05, -0.05]}, "list_of_orders": [{"order": "the ground state's order (spins opposed in all of the Mn5–Mn6 pairs at 2.52 Å, all of the Mn1–Mn6 pairs at 2.52 Å, all of the Mn3–Mn4 pairs at 2.89 Å, all of the Mn2–Mn5 pairs at 3.69 Å, all at 3.75 Å, none of the Mn1–Mn4 pairs at 3.79 Å and none of the Mn3–Mn4 pairs at 5.48 Å)", "energy_meV_per_magnetic_atom": -21}, {"order": "spins opposed in all of the Mn5–Mn6 pairs at 2.52 Å, all of the Mn1–Mn6 pairs at 2.52 Å, all of the Mn3–Mn4 pairs at 2.89 Å, all of the Mn2–Mn5 pairs at 3.69 Å, all at 3.75 Å, none of the Mn1–Mn4 pairs at 3.79 Å and all of the Mn3–Mn4 pairs at 5.48 Å", "energy_meV_per_magnetic_atom": -20}, {"order": "spins opposed in all of the Mn5–Mn6 pairs at 2.52 Å, all of the Mn1–Mn6 pairs at 2.52 Å, none of the Mn3–Mn4 pairs at 2.89 Å, all of the Mn2–Mn5 pairs at 3.69 Å, all at 3.75 Å, none of the Mn1–Mn4 pairs at 3.79 Å and none of the Mn3–Mn4 pairs at 5.48 Å", "energy_meV_per_magnetic_atom": -18.4}, {"order": "spins opposed in all of the Mn5–Mn6 pairs at 2.52 Å, all of the Mn1–Mn6 pairs at 2.52 Å, all of the Mn3–Mn4 pairs at 2.89 Å, all of the Mn2–Mn5 pairs at 3.69 Å, all at 3.75 Å, all of the Mn1–Mn4 pairs at 3.79 Å and all of the Mn3–Mn4 pairs at 5.48 Å", "energy_meV_per_magnetic_atom": -6.2}, {"order": "parallel spins", "energy_meV_per_magnetic_atom": 0}]}, "structure": {"cell": {"a": 5.49, "b": 6.703, "c": 13.4, "alpha": 88.83, "beta": 89.27, "gamma": 66.21}, "sites": [["Sr", "1a", 0, 0, 0], ["Sr", "1a", 0.0038, 0.9513, 0.2994], ["Sr", "1a", 0.2326, 0.5037, 0.5331], ["Sr", "1a", 0.2986, 0.4147, 0.9623], ["Sr", "1a", 0.4734, 0.0223, 0.7739], ["Sr", "1a", 0.5196, 0.9182, 0.5095], ["Sr", "1a", 0.7375, 0.5189, 0.2899], ["Sr", "1a", 0.761, 0.4501, 0.7537], ["Mg", "1a", 0.2277, 0.5306, 0.1675], ["Mn", "1a", 0.1257, 0.7232, 0.7865], ["Mn", "1a", 0.3728, 0.2368, 0.3071], ["Mn", "1a", 0.5148, 0.9794, 0.1495], ["Mn", "1a", 0.6482, 0.6878, 0.9867], ["Mn", "1a", 0.8598, 0.2391, 0.4949], ["Mn", "1a", 0.9906, 0.9775, 0.6393], ["O", "1a", 0.0248, 0.9093, 0.5014], ["O", "1a", 0.1079, 0.2219, 0.3956], ["O", "1a", 0.1088, 0.2003, 0.6006], ["O", "1a", 0.1714, 0.2357, 0.1876], ["O", "1a", 0.2184, 0.5476, 0.3125], ["O", "1a", 0.2724, 0.4209, 0.7846], ["O", "1a", 0.3293, 0.7612, 0.672], ["O", "1a", 0.3731, 0.7345, 0.8736], ["O", "1a", 0.3935, 0.6808, 0.0857], ["O", "1a", 0.4861, 0.0212, 0.008], ["O", "1a", 0.5135, 0.922, 0.2938], ["O", "1a", 0.6102, 0.2112, 0.4086], ["O", "1a", 0.6106, 0.2479, 0.209], ["O", "1a", 0.6549, 0.1989, 0.6063], ["O", "1a", 0.7117, 0.5329, 0.4881], ["O", "1a", 0.8058, 0.3904, 0.9605], ["O", "1a", 0.8652, 0.762, 0.6755], ["O", "1a", 0.8661, 0.7607, 0.1358], ["O", "1a", 0.8849, 0.7428, 0.8911], ["O", "1a", 0.9626, 0.0453, 0.776]], "relaxed_in": "r²SCAN+U (U = 1.7 eV on Mn)", "starting_structure": "a calculated one from the Materials Project"}, "ground_state": {"method": "r²SCAN+U", "program": "dft", "energy_above_hull_meV_per_atom": 72}, "notes_on_the_results": {"notes": ["By their coarse meshes of k-points, the list's energies can be several meV off.", "Spins are opposed in all of the Mn5–Mn6 pairs at 2.49 Å and in all of the Mn1–Mn6 pairs at 2.50 Å. The pairs that O bridges at over 140° are Mn–O–Mn at 3.70 Å (167°) and 3.75 Å (171°), all opposed; and Mn–O–Mn at 3.80 Å (165°) and 3.89 Å (168°), all parallel.", "This is the lowest state found from 49 collinear starts. The list's distances and energies, per Mn, are from rougher runs with fewer k-points, on the structure relaxed from parallel spins. With the two compared states relaxed and with the full k-points, this state lies 24 meV per Mn below parallel spins. The list leaves out further states, from −18.1 up.", "The electrons with a U may settle in several states, and this is the lowest that a search found in this cell."]}}